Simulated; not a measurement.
{"formula": "BaWO4", "space_group": "I4_1/a", "property": "relaxed structure and formation energy", "method": {"name": "r²SCAN", "program": "dft", "known_error": "On oxides and halides in our tests, it missed measured formation enthalpies by 0.07 eV per atom and volumes by 1% on average. Its competing phases and elements may have used any of our builds. Put on one zero, their energies agreed within 0.13 meV per atom in nine of ten, but about one magnetic run in fifty ended in another state."}, "notes": ["A learned potential took the relaxation's first steps, and DFT finished it. No distortion of lower symmetry was looked for, except any that an order of spins or orbitals brings, so the crystal may be unstable against one.", "The values with spin–orbit coupling rest on a further run, with no atom moved. All the others leave it out.", "The hull is built from a list of measured and predicted phases of these elements, in the same method. Most of those were relaxed by a learned potential and then loosely by DFT, which in a few left the potential's cell as it was.", "In our tests the cohesive energies of 22 transition metals missed by 0.4 eV per atom on average, and a compound carries its elements' errors in proportion.", "The formation energy is relative to bcc Ba, bcc W and O₂ molecules.", "In a wide-gap oxide of Ti, V, Nb, Ta, Mo or W, the gap in r²SCAN is typically 0 to 15% below the measured edge of absorption, by our tests."], "values": {"formation_energy_eV_per_atom": -2.875, "energy_above_hull_meV_per_atom": 0, "cohesive_energy_eV_per_atom": 6.44, "band_gap_eV": 5.25, "gap_is_direct": false, "least_direct_gap_eV": 5.29, "density_g_per_cm3": 6.33, "volume_Å3_per_atom": 16.83, "magnetic_order": "none", "formation_energy_with_spin_orbit_eV_per_atom": -2.867, "band_gap_with_spin_orbit_eV": 5.2, "least_direct_gap_with_spin_orbit_eV": 5.24, "dimensions_of_bonding": 3, "is_polar": false, "nearest_neighbours_Å": {"W–O": 1.78, "Ba–O": 2.75}, "neighbours": {"Ba": "8 O (4 at 2.75 and 4 at 2.79 Å) [BaO₈ triangular dodecahedron]", "W": "4 O at 1.78 Å [WO₄ tetrahedron]", "O": "1 W at 1.78 Å and 2 Ba at 2.75 and 2.79 Å"}, "shortest_distances_of_other_pairs_Å": {"Ba–W": 3.99}, "lowest_mixture_of_other_formulas": [{"formula": "Ba3W2O9", "space_group": "R-3c", "share_of_atoms": 0.778, "formation_energy_eV_per_atom": -2.919, "structure_is_from": "the Materials Project"}, {"formula": "WO3", "space_group": "Pbcn", "share_of_atoms": 0.222, "formation_energy_eV_per_atom": -2.313, "structure_is_from": "the Materials Project"}], "energy_above_that_mixture_meV_per_atom": -91}, "measured": ["The measured bulk modulus is 57 GPa, by high-pressure x-ray diffraction, on a powder (Panchal et al., arXiv:cond-mat/0310236, 2003).", "The measured pressure of the first change of structure is 7.1 GPa, to the monoclinic fergusonite structure, at room temperature, by x-ray diffraction, on a powder (Errandonea et al., arXiv:cond-mat/0602632, 2006).", "The measured melting point is 1748 K, by quenching in sealed capsules (Chang et al., Journal of the American Ceramic Society, 1966).", "The measured thermal conductivity of the lattice is 2.26 W/(m K), along c, at 323 K, by the laser flash method, on a single crystal (Ge et al., Journal of Applied Physics, 2005).", "The measured thermal conductivity of the lattice is 2.32 W/(m K), in the basal plane, at 323 K, by the laser flash method, on a single crystal (Ge et al., Journal of Applied Physics, 2005).", "The measured highest Raman-active phonon that isn't an LO mode is 926 cm⁻¹, the highest Raman-active mode, at room temperature, by Raman scattering, on a single crystal (Manjón et al., arXiv:cond-mat/0605647, 2006).", "The measured static permittivity is 8.4, by microwave dielectric measurement, on a dense ceramic (Cheng et al., Journal of Alloys and Compounds, 2013).", "Measured: density 6.35 g/cm³ (tetragonal).", "Measured: density 6.4 g/cm³ (tetragonal).", "Measured: formation enthalpy -402 kcal/mol (298 K).", "Measured: formation enthalpy -407 kcal/mol (298 K)."], "structure": {"origin_choice": 2, "cell": {"a": 5.643, "c": 12.684}, "sites": [["Ba", "4a", 0, 0.25, 0.125], ["W", "4b", 0, 0.25, 0.625], ["O", "16f", 0.125, 0.0196, 0.7036]], "relaxed_in": "r²SCAN", "before_relaxation": {"source": "a calculated one from the Materials Project", "space_group": "I4_1/a", "origin_choice": 2, "cell": {"a": 5.667, "c": 12.739}, "sites": [["Ba", "4a", 0, 0.25, 0.125], ["W", "4b", 0, 0.25, 0.625], ["O", "16f", 0.1255, 0.0193, 0.7036]]}}, "notes_on_the_results": {"notes": ["Through its 8 O, Ba shares edges with 4 Ba, and corners with 8 W. Through its 4 O, W shares corners with 8 Ba.", "Another structure of this formula, one from the Materials Project in space group P2_1/c, lies 35 meV per atom above the crystal.", "The relaxed crystal is itself among the listed phases, one from the Materials Project, and the Materials Project or the COD lists a sample in its space group.", "No moments survive from a start with parallel spins.", "The band gap is indirect, from Γ to the zone-boundary point k = (0, 0, 1). The least direct gap lies at Γ. Here k is in the reciprocal axes of the conventional cell."]}, "run_times": {"relaxation_and_ground_state": ["r²SCAN single point, 3 runs (12 atoms): from 7 s (200 k-points) to 22 s (4×4×4 k-mesh, spin-polarised) on 4 vCPUs, summing to 38 s.", "r²SCAN relaxation (12 atoms, 4×4×4 k-mesh, 4 steps): 25 s on 4 vCPUs (AMD EPYC 7R13).", "r²SCAN single point with band energies, 2 runs (12 atoms, 4×4×4 k-mesh): 10 s (bands at 6 k-points) and 13 s (bands at 44 k-points) on 4 vCPUs.", "r²SCAN+SOC single point with band energies (12 atoms, 32 k-points, bands at 8 k-points): 9 s on 4 vCPUs (AMD EPYC 9R45).", "Together these used 6.3 vCPU-minutes."]}}